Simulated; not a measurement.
{"formula": "RhSe2", "space_group": "Pa-3", "property": "the band gap in LAK, TASK, mTASK or HLE17, semilocal stand-ins for a hybrid", "method": {"name": "a meta-GGA made for gaps, starting from the crystal as relaxed in r²SCAN", "program": "VASP 6.6.1", "settings": {"functional": "TASK"}, "run_in": "TASK", "in_general": "Each meta-GGA is self-consistent on the ground state's structure and magnetic order, without spin–orbit coupling. Against measured gaps, our mean signed errors for s–p semiconductors and for insulators over 4.5 eV were: TASK +0.1 and −0.5 eV, mTASK +0.4 and +0.5, LAK −0.2 and −2.4, HLE17 −0.3 and −1.7, and r²SCAN −0.6 and −2.5. All were low for oxides with empty d shells, and TASK averaged −0.7 in oxides and fluorides. VASP gives the levels, and our own scripts find the band edges. Any check in GPAW calls Libxc through a wrapper of our own for LAK and HLE17, and makes some of its PAW files afresh."}, "values": {"band_gap_in_TASK_in_eV": 0, "excess_of_the_least_direct_gap_over_the_band_gap_in_TASK_in_eV": null}, "structure": {"cell": {"a": 6.049}, "sites": [["Rh", "4a", 0, 0, 0], ["Se", "8c", 0.3778, 0.3778, 0.3778]], "relaxed_in": "r²SCAN", "starting_structure": "a calculated one from the Materials Project"}, "notes_on_the_results": {"notes": ["Band gap in TASK, by VASP, on the structure that r²SCAN gave: none, so it is a metal. It was run without spin, as the ground state has no moments, so a gap that needs moments, as a Mott insulator's does, would be missed.", "Band gap in r²SCAN itself, by our DFT code in the ground state: none, so it is a metal."]}, "run_times": {"this_calculation": ["VASP, TASK ground state and band-edge search (12 atoms, 5×5×5 k-mesh): 2.4 min on 16 vCPUs (AMD EPYC)."]}}